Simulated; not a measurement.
{"formula": "Li8Ta2O9", "space_group": "P-1", "property": "point defect", "of": {"defect": "Dy on Li's site", "site": ["Li", "2i", 0.287, 0.6269, 0.0493]}, "method": {"name": "HSE06 supercell at one k-point, with the atoms held where r²SCAN left them after a search in PBEsol, and corrected for its size, with the 4f electrons of Dy held in the core, as many as Dy³⁺ has", "program": "VASP 6.6.1, with our DFT code for the band gap and the permittivities, and pydefect 0.10.1 for the correction", "known_error": "This sort of defect wasn't checked systematically, but donors' levels deeper than 0.1 eV were 0.3 eV from measured ones on average, and anion vacancies' 0.5 eV; any level at which the 4f shell of Dy gains or loses an electron is missing, and so is any charge that needs one."}, "notes": ["Charges from +2 to −2 were calculated, in a supercell of 152 atoms whose images lie 8.8 Å apart. There, at one mean-value k-point, away from Γ, VASP relaxed 20 defect structures with PBEsol, and then, with r²SCAN, the best at each charge that the defect held. A relaxation stops, often at its first step in the second functional, once it is predicted to gain under 4 meV more in the first or 8 meV in the second, and that gain is counted. One that runs out of steps may have up to 50 meV left. The size correction (after Kumagai and Oba) uses a static permittivity of 15.5 to 18.0 by axis. Of three sites it is on the one that is lowest at a charge of +2, by 0.33 and 0.98 eV in PBEsol. Its other charges were started only there, and on another site its levels may differ. Of the 16 sites that Li has, only three were calculated.", "The 4f electrons of Dy are held in the core, so any band edge, level or trapping that they would bring is left out.", "Each charge's spin was chosen at a k-point that splits degenerate levels, and in PBEsol unless another came close there, so a higher one may be the true one. Only the nearest neighbours are listed, so longer bonds may be left out.", "In such a compound of Ta, HSE06's gap may be too wide as well as too narrow, and the levels' depths err with it.", "The remaining notes are on the crystal's structure and ground state.", "In a wide-gap oxide of Ti, V, Nb, Ta, Mo or W, the gap in r²SCAN is typically 0 to 15% below the measured edge of absorption, by our tests."], "caution": "Some of these results are doubtful; see the notes after them.", "structure": {"cell": {"a": 5.846, "b": 8.753, "c": 15.172, "alpha": 87.21, "beta": 79.21, "gamma": 70.63}, "sites": [["Li", "2i", 0.0259, 0.1259, 0.0415], ["Li", "2i", 0.0695, 0.6217, 0.4637], ["Li", "2i", 0.0909, 0.878, 0.7354], ["Li", "2i", 0.0976, 0.4095, 0.1404], ["Li", "2i", 0.1726, 0.6242, 0.237], ["Li", "2i", 0.1753, 0.8704, 0.5369], ["Li", "2i", 0.2061, 0.3729, 0.9603], ["Li", "2i", 0.242, 0.9095, 0.3479], ["Li", "2i", 0.287, 0.6269, 0.0493], ["Li", "2i", 0.2897, 0.3757, 0.764], ["Li", "2i", 0.3292, 0.1295, 0.4459], ["Li", "2i", 0.3716, 0.8388, 0.1587], ["Li", "2i", 0.4188, 0.379, 0.5219], ["Li", "2i", 0.4405, 0.877, 0.9794], ["Li", "2i", 0.4481, 0.1237, 0.2623], ["Li", "2i", 0.4727, 0.6602, 0.6468], ["Ta", "2i", 0.0077, 0.375, 0.3487], ["Ta", "2i", 0.1403, 0.1231, 0.8558], ["Ta", "2i", 0.2427, 0.129, 0.6391], ["Ta", "2i", 0.391, 0.6254, 0.8543], ["O", "2i", 0.0223, 0.355, 0.857], ["O", "2i", 0.0361, 0.1384, 0.5549], ["O", "2i", 0.0408, 0.874, 0.2524], ["O", "2i", 0.1021, 0.3766, 0.6591], ["O", "2i", 0.1005, 0.6351, 0.9401], ["O", "2i", 0.1304, 0.1434, 0.3433], ["O", "2i", 0.1459, 0.8889, 0.0632], ["O", "2i", 0.194, 0.6238, 0.7496], ["O", "2i", 0.205, 0.3852, 0.4359], ["O", "2i", 0.2641, 0.8733, 0.8414], ["O", "2i", 0.277, 0.6128, 0.5605], ["O", "2i", 0.3088, 0.3724, 0.247], ["O", "2i", 0.3413, 0.1117, 0.9426], ["O", "2i", 0.3591, 0.8968, 0.6425], ["O", "2i", 0.4217, 0.1255, 0.7501], ["O", "2i", 0.4231, 0.3627, 0.0569], ["O", "2i", 0.4753, 0.8556, 0.441], ["O", "2i", 0.4886, 0.6056, 0.1559]], "relaxed_in": "r²SCAN", "starting_structure": "a guess, made by putting other elements into another crystal's structure, and relaxing or resizing it with learned potentials"}, "values": {"host_band_gap_eV": 5.57, "stable_charges": [2, 1, 0], "further_charges_may_be_stable": true, "transition_levels": [{"charges": "+2/+1", "above_valence_band_eV": 4.7, "below_conduction_band_eV": 0.86}, {"charges": "+1/0", "above_valence_band_eV": 5.05, "below_conduction_band_eV": 0.51}]}, "ground_state": {"method": "r²SCAN", "program": "our DFT code", "energy_above_hull_meV_per_atom": 0, "magnetic_order": "none"}, "notes_on_the_results": {"notes": ["VASP then ran HSE06 on five of the defect's structures and on the perfect cell, with the atoms held. Those are the states that were stable in r²SCAN or might become so, and the hybrid hasn't tested any other charge. The valence-band top is the perfect cell's highest level, moved by r²SCAN's step from its k-point to the true top, and the gap of 5.6 eV is HSE06's by our DFT code. These values leave out spin–orbit coupling, which narrows the ground state's gap by 0.03 eV.", "The study in r²SCAN has these doubts. At a charge of −1, but for the move of the conduction-band bottom to HSE06's, electrons are bound hardly more deeply than in the perfect crystal, if at all, and may lie on the host. So that charge isn't counted. Whether a charge more negative than 0 is stable isn't known, since that turns on an energy that this method can't give. The hybrid ran only on its structures, so a level beside a charge of −1 isn't settled here either.", "As the Fermi level rises through the gap, the defect's charge goes from +2 to +1, then 0. (+2/+1) lies 4.70 eV above the valence-band top and 0.86 eV below the conduction-band bottom. (+1/0) lies 5.05 eV above the valence-band top and 0.51 eV below the conduction-band bottom. No negative state was found to be stable in the gap (though the crossing (0/−1) lies only 0.15 eV inside the conduction band).", "Counting from the valence-band top, the study from r²SCAN's energies, in the same gap, has (+2/+1) at 4.73 eV; (+1/0) at 5.05 eV; (0/−1) at 5.54 eV. Not all of that study's levels are settled.", "At a charge of +2, it has 6 O at 2.18 to 2.24 Å, where Li had 6 O at 2.05 to 2.19 Å. At a charge of +1, with one unpaired electron and 69% of the atoms' spin on one Ta, it has 6 O at 2.19 to 2.27 Å, where Li had 6 O at 2.05 to 2.19 Å. At a charge of 0, with two unpaired electrons and 71% of the atoms' spin on two Ta, it has 6 O at 2.20 to 2.28 Å, where Li had 6 O at 2.05 to 2.19 Å."]}, "run_times": {"this_property": ["Our DFT code, r²SCAN single point (76 atoms, 16 k-points): 16 s on 16 vCPUs (AMD EPYC).", "Our DFT code, HSE06 single point with band energies (76 atoms, 12 k-points, bands at 6 k-points): 6.6 min on 32 vCPUs (AMD EPYC).", "Our DFT code, r²SCAN single point with band energies (76 atoms, 30 k-points, bands at 4 k-points): 20 s on 16 vCPUs (AMD EPYC).", "Our DFT code, r²SCAN DFPT Γ-point phonons, permittivity and Born charges with their ground state (76 atoms, 16 k-points, further k-points of its own for the field's response): 7.3 min on 16 vCPUs (AMD EPYC).", "pydefect, finite-size charge corrections, 22 runs: 2 to 4 s each on 4 vCPUs (AMD EPYC), summing to 73 s.", "Its runs, timed or not, include those on the perfect crystal, and the semilocal search for the defect's structures."]}}